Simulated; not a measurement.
{"formula": "LaIrZn3", "space_group": "Cmcm", "property": "Mössbauer parameters", "of": {"nucleus": "193Ir"}, "method": {"name": "r²SCAN", "program": "dft", "known_error": "These runs use's own PAW data, which differ from the ground state's."}, "notes": ["Spin–orbit coupling is left out, which can move the gradients at and beside Ir. In our tests it moved some heavy elements' by next to nothing, and Bi's in Bi₂Se₃ by over half."], "structure": {"cell": {"a": 6.165, "b": 11.087, "c": 5.561}, "sites": [["La", "4c", 0, 0.242, 0.25], ["Ir", "4c", 0, 0.8604, 0.25], ["Zn", "4c", 0, 0.6332, 0.25], ["Zn", "8e", 0.2456, 0, 0]], "relaxed_in": "r²SCAN", "starting_structure": "a calculated one from the Alexandria database"}, "values": {"sites": {"Ir": {"isomer_shift_mm_per_s": 1.21, "quadrupole_splitting_mm_per_s": 4.12, "Vzz_1e21_V_per_m2": 26.7, "asymmetry": 0.06, "Vzz_axis": "along c"}}}, "ground_state": {"method": "r²SCAN", "program": "dft", "energy_above_hull_meV_per_atom": 52, "magnetic_order": "none"}, "notes_on_the_results": {"notes": ["The parameters are for atoms at rest. Velocities are for the γ ray of 73 keV. The splitting has the sign of eQVzz, for the ground level's tabulated quadrupole moment Q of +751 mb (Stone, IAEA, INDC(NDS)-0833, 2021).", "By Löwdin's projections in the DFT code, Ir's d orbitals hold 8.43 electrons, and dxy + dx²−y² − (dxz + dyz)/2 − dz² is +0.02, with z along the axis of Vzz. These counts move charge from anions to cations, so they compare only between sites with like neighbours, and to about 0.03 electron. A positive imbalance makes Vzz more positive, but uneven p orbitals, which aren't counted, often outweigh it.", "The isomer shift is against Ir metal, from the density at the nucleus by a straight line that is fitted to the measured shifts of 7 sites. So few sites make the known error itself unsure, and five of them are complex ions, which we calculated in salts of our own choice."]}, "run_times": {"this_property": ["r²SCAN single point with electric field gradients (10 atoms, 2,200 k-points): 92 s on 4 vCPUs (Intel Xeon).", "r²SCAN single point with electric field gradients on a coarser k-mesh as a check (10 atoms, 1,024 k-points): 2.0 min on 4 vCPUs (Intel Xeon).", "r²SCAN single point (10 atoms, 504 k-points): 41 s on 4 vCPUs (AMD EPYC).", "Together these used 17 vCPU-minutes."]}}